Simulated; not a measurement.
{"formula": "NbC", "space_group": "Fm-3m", "property": "relaxed structure and ground state", "method": {"name": "PBE0", "program": "dft", "in_general": "The crystal is relaxed with density functional theory in a plane-wave PAW code, using PBE0, a hybrid functional with a quarter of exact exchange, with spin. DFT starts from a learned potential's guess (PET-MAD or PET-OMat) where that lies near the starting structure, and from the starting structure too where the guess goes far. A few collinear magnetic orders are tried wherever a moment survives, and the relaxation keeps the starting symmetry unless such an order lowers it. All this is at 0 K, for perfectly ordered crystals, without zero-point energy, spin–orbit coupling, a Hubbard U or long-range dispersion forces. Here r²SCAN relaxes each crystal first and searches its magnetic orders. PBE0 then relaxes it again on a coarser k-mesh, and its energy is corrected to the usual mesh by the change that r²SCAN shows between the two. In HSE06, where we tested it, that leaves an error of about 2 meV per atom in an insulator, and up to 20 in a metal. Where both functionals give a crystal no moments and a gap of over 0.15 eV, and r²SCAN shows that the coarser mesh displaces its structure, that is corrected in the same way."}, "notes": ["PBE0 began from r²SCAN's result, and ran on a coarser k-mesh. Its energy is corrected to the usual mesh by the change that r²SCAN shows between the two, which in a metal leaves it uncertain by 5 to 20 meV per atom."], "values": {"volume_Å3_per_atom": 11.03, "density_g_per_cm3": 7.9, "formation_energy_eV_per_atom": -0.664, "band_gap_eV": 0.0, "magnetic_order": "none"}, "structure": {"cell": {"a": 4.452}, "sites": [["Nb", "4a", 0, 0, 0], ["C", "4b", 0.5, 0.5, 0.5]], "relaxed_in": "PBE0", "starting_structure": "a measured one from the Crystallography Open Database", "before_relaxation": {"space_group": "Fm-3m", "cell": {"a": 4.469}, "sites": [["Nb", "4a", 0, 0, 0], ["C", "4b", 0.5, 0.5, 0.5]]}}, "measured": ["Measured at an unlisted temperature: a = 4.469 Å (Wyckoff, Crystal Structures, volume 1, 1963; COD 9008682). The relaxed volume is 1.1% smaller."], "notes_on_the_results": {"notes": ["Relaxed NbC: space group Fm-3m, 2 atoms in the primitive cell, 11.03 Å³ per atom, 7.90 g/cm³", "Neighbours: Nb has 6 C at 2.23 Å and 12 Nb at 3.15 Å [NbC₆ octahedron]. C has 6 Nb at 2.23 Å.", "Formation energy: −0.664 eV per atom, from bcc Nb (space group Im-3m) and graphite (space group P6_3/mmc).", "Magnetism: no moments. No lower state with moments came from a search in r²SCAN, or from a start with high spins in PBE0.", "r²SCAN had relaxed the crystal to 11.25 Å³ per atom.", "Band gap (PBE0): none, so it is a metal."]}, "run_times": {"this_calculation": ["r²SCAN single point, 6 runs (2 atoms): from 1 s (13×13×13 k-mesh, light settings) to 3 s (13×13×13 k-mesh, spin-polarised, light settings) on 4 vCPUs, summing to 11 s.", "r²SCAN relaxation, 2 runs (2 atoms): 4 s (21×21×21 k-mesh, 2 steps) and 12 s (16×16×16 k-mesh, 5 steps) on 4 vCPUs (Intel Xeon).", "PBE0 single point, 3 runs (2 atoms, 12×12×12 k-mesh): from 19 s to 61 s (spin-polarised) on 16 vCPUs (AMD EPYC), summing to 1.9 min.", "PBE0 relaxation (2 atoms, 12×12×12 k-mesh, 5 steps): 77 s on 16 vCPUs (Intel Xeon).", "Together these used 52 vCPU-minutes."]}}